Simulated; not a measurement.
{"step": "Co(acac)* + H* → Co* + Hacac*", "abbreviations": {"Hacac": "acetylacetone (enol), C5H8O2", "acac": "acetylacetonate, C5H7O2"}, "face": "CoSi₂(111)", "about": "Part of a network of reactions for the thermal atomic layer deposition of CoSi2 on itself. The slab was cut from the crystal at rev-vdW-DF2's lattice (a = 5.349 Å), and is 10.7 Å thick, with its lowest 50% of atoms held and Si outermost. In rev-vdW-DF2 it had the lowest surface energy of 18 endings of 9 low-index faces that aren't polar, each in its smallest cell, at chemical potentials midway between those of the film's equilibria with its two neighbouring solids. In rev-vdW-DF2's tests of this slab with Cl, CO and an adatom, a finer k-mesh than the energies' moved an energy of adsorption by up to 0.02 eV (1.6%), a wider cell (where the site was the same) by 0.01 eV (1.2%), and more held layers by 0.09 eV (7.5%), where the percentages are of those energies' mean size.", "method": "Plane-wave PAW DFT in our DFT code. rev-vdW-DF2 made the structures and vibrations, from starts that learned potentials proposed, and r²SCAN+rVV10, optB88-vdW and RPBE are single points on those structures. optB88-vdW is close kin to rev-vdW-DF2, so their agreement shows little, and RPBE has no dispersion, so it binds large fragments too weakly. A star marks what is adsorbed. Each fragment is alone in its cell on a clean face, where a film that grows is crowded and rough. Energies are electronic, with no zero-point energy unless they say so. The slab is Co36Si72, with its lowest 54 atoms held, in a cell of 1.12 nm² by 30 Å, with a dipole correction. Its k-mesh is 2×2 shifted for structures and 3×3 shifted for energies, which are extrapolated from a Gaussian smearing of 0.2 eV. Each energy had a search for lower electronic states. rev-vdW-DF2's also tested for a magnet, and the other methods have spin only where it found one. Wavenumbers are with the slab held still, so by the reduced mass the stretch of a bond to one of its atoms is too low, by up to about half where that atom is much the lighter. Reactants and products are each at their lowest found, and apart, from runs that aren't among those timed here. Atoms count as bonded within 1.22 times the sum of their covalent radii plus 0.1 Å, and hollows of different stacking aren't told apart.", "search": "The learned potential PET-MAD began 32 scans, and refined the lowest, which it also tried at 24 other places. Another learned potential climbed from 32 copies of the lowest tops. DFT tried 2 of the lowest paths, and a lower one may exist. Moves between sites and conformers are taken to be faster than the step. One calculator jumped between all these structures, which is the likely cause of any warning on its trajectory's energy.", "known_errors": ["Against 15 barriers of small molecules on Ru, Rh, Ir and NiAl, derived from measurements (three are those of functionals that match molecular beams, one of them RPBE), the mean absolute error was 0.41 eV (46% of the mean size) in rev-vdW-DF2, 0.50 (55%) in r²SCAN+rVV10, 0.35 (39%) in optB88-vdW and 0.16 (18%) in RPBE. On average rev-vdW-DF2 put the 7 from the gas 0.56 eV (77%) too low, the 5 splittings on the surface 0.29 eV (31%) too low and the 3 recombinations 0.28 eV (22%) too high. In rev-vdW-DF2, 29 differences between them of over 0.2 eV (0.87 on average) were 58% off, and 86% had the right sign. So rev-vdW-DF2 missed our pass mark (0.2 eV and 25%, with differences under 50% off and 85% right in sign). RPBE met it. Trends between faces are barely tested. No measured case had a halogen, a precursor or a large ligand, or was on Mo or a silicide.", "In all 26 whole reactions that were checked against tabulated enthalpies (of metal halides, carbonyls and RuO₄), all four methods put the way from the gaseous precursor to the film too far uphill, by a mean 1.6 to 1.9 eV a molecule (47% to 57% of the mean size). Their spread doesn't show this error, and how it's shared among the steps is unknown.", "A random 162 steps were searched again on PET-MAD alone, about three times as hard and from another seed. In rev-vdW-DF2 its top was over 0.1 eV lower (about 14% of a typical barrier) in 24, and that much higher in 11. Only 10 of the lower ones were converged saddles that lead to the products, and those were at most 0.5 eV lower.", "As a test of the program alone, VASP made r²SCAN+rVV10 single points on the same structures for 1099 steps of smaller fragments without spin. Its barriers differed from our DFT code's by a mean 0.004 eV (0.6% of their mean size), and by at most 0.03."], "outcome": "The top is a saddle that was converged on DFT's forces, with a negative curvature along its mode. DFT relaxations from its two sides gave the structures before and after it. Those could stop at 0.05 eV/Å, so either may be a shelf and no true minimum.", "top_above_the_reactants_eV": {"rev-vdW-DF2": 1.09, "r²SCAN+rVV10": 1.01, "optB88-vdW": 1.05, "RPBE": 0.85, "range": "0.24 eV, 24% of their mean size (0.08 eV without RPBE)"}, "reaction_energy_eV": {"rev-vdW-DF2": 0.39, "r²SCAN+rVV10": 0.24, "optB88-vdW": 0.41, "RPBE": 0.48, "range": "0.24 eV, 63% of their mean size (0.17 eV without RPBE)", "signs": "agree"}, "rates": {"about": "By transition-state theory, at kT/h over the highest in free energy of the top and the two sides, with no tunnelling, diffusion or count of equivalent paths. Where two fragments meet, a constant is per site, and is to be multiplied by both coverages. The adsorbate's atoms vibrate harmonically on a rigid slab, with imaginary modes and those under 50 cm⁻¹ raised to that, which understates the entropy of what is loosely bound.", "°C": [200, 300, 400], "forward": {"rev-vdW-DF2_zero_point_change_to_the_top_eV": -0.08, "rev-vdW-DF2_prefactor_over_the_top_at_300_°C_per_s": "1.9e+14", "log10_rate_constant_per_s": {"rev-vdW-DF2": [3.5, 5.5, 6.9], "r²SCAN+rVV10": [4.3, 6.1, 7.4], "optB88-vdW": [3.9, 5.8, 7.1], "RPBE": [6.0, 7.5, 8.5], "range": [2.5, 2.0, 1.6], "range_without_RPBE": [0.8, 0.6, 0.5]}}, "backward": {"rev-vdW-DF2_zero_point_change_to_the_top_eV": -0.2, "rev-vdW-DF2_prefactor_over_the_top_at_300_°C_per_s": "2.4e+14", "log10_rate_constant_per_s": {"rev-vdW-DF2": [8.9, 10.0, 10.8], "r²SCAN+rVV10": [8.2, 9.4, 10.2], "optB88-vdW": [9.6, 10.6, 11.2], "RPBE": [12.5, 12.9, 13.1], "range": [4.3, 3.5, 2.9], "range_without_RPBE": [1.4, 1.2, 1.0]}}}, "in_rev-vdW-DF2": {"apart": {"Co(acac)*": "Co to 3 Co and 4 Si; C to 1 Si; O to 1 Si", "H*": "H to 1 Co and 1 Si", "Co*": "Co to 3 Co and 4 Si", "Hacac*": "C to 1 Co and 1 Si; O to 1 Si; C to 1 Si"}, "along_the_path": {"before": {"eV_against_the_top_on_the_structures_mesh": -0.55, "parting_Co1–O7_Å": 2.02, "forming_O7–H16_Å": 2.26, "bonded": "Co to 3 Co and 4 Si; O to 1 Si; H to 1 Co and 1 Si"}, "top": {"eV_against_the_top_on_the_structures_mesh": 0.0, "parting_Co1–O7_Å": 2.38, "forming_O7–H16_Å": 1.26, "bonded": "Co to 3 Co and 4 Si; O to 1 Si; H to 1 Co"}, "after": {"eV_against_the_top_on_the_structures_mesh": -0.61, "parting_Co1–O7_Å": 3.34, "forming_O7–H16_Å": 1.0, "bonded": "Co to 3 Co and 4 Si; O to 1 Si"}}, "at_the_top": {"bonds_to_the_slab_Å": {"Co1–Si(s)": [2.24, 2.3, 2.32, 2.33], "Co1–Co(s)": [2.54, 2.55, 2.55], "O15–Si(s)": [1.76], "H16–Co(s)": [1.84]}, "own_bonds_Å": {"C2–C6": 1.5, "C6–O7": 1.3, "C6–C8": 1.41, "C8–C10": 1.39, "C10–C11": 1.49, "C10–O15": 1.31}, "bader_charge_e": -0.63, "bader_charges_e": {"Co1": -0.09, "C2": 0.01, "C6": 0.71, "O7": -1.1, "C8": -0.03, "C10": 0.69, "C11": 0.01, "O15": -1.34}, "work_function_eV": {"clean": 5.15, "with_it": 3.9}, "d_band_centre_of_the_bonded_atoms_when_clean_eV": -1.26, "moment_of_the_cell_μB": 0.85, "largest_move_of_a_slab_atom_Å": 0.2, "wavenumbers_cm-1": "1168i 48 51 64 95 109 118 147 183 183 189 191 196 213 283 358 426 485 520 606 633 770 802 904 937 972 994 1004 1008 1025 1179 1256 1332 1344 1351 1395 1403 1423 1426 1477 1528 2862 2922 2984 2994 3052 3052 3102", "structure_Å": "Co1 0.00 0.00 0.69; C2 -0.03 -1.78 3.97; H3 0.17 -0.75 4.32; H4 0.79 -2.05 3.29; H5 -0.03 -2.47 4.82; C6 -1.31 -1.81 3.20; O7 -1.47 -0.84 2.36; C8 -2.23 -2.86 3.40; H9 -1.97 -3.57 4.18; C10 -3.50 -3.03 2.84; C11 -4.41 -4.10 3.33; H12 -4.50 -4.86 2.52; H13 -4.05 -4.59 4.24; H14 -5.42 -3.69 3.48; O15 -3.99 -2.31 1.86; H16 -1.95 -1.06 1.21; Si(s) -0.02 -0.01 -1.55; Co(s) 1.89 -1.07 -0.65; Co(s) 0.02 2.17 -0.65; Co(s) -1.89 -1.09 -0.63; Si(s) 0.04 -2.23 0.03; Si(s) -1.92 1.16 0.06; Si(s) 1.94 1.13 0.20; Si(s) -3.79 -2.17 0.12"}}, "run_times": ["a search for a fragment's poses with the learned potential PET-MAD (123 atoms): 1,990 s on 16 vCPUs (AMD EPYC).", "a search for a step's saddles with the learned potential PET-MAD (124 atoms): 4,642 s on 16 vCPUs (AMD EPYC).", "rev-vdW-DF2 search for a saddle and its ends in our DFT code, with the learned potential PET-MAD choosing the steps, 2 runs (124 atoms): 1,479 to 7,780 s each on 16 vCPUs (AMD EPYC).", "rev-vdW-DF2 relaxation of a slab in our DFT code (108 atoms): 32 s on 16 vCPUs (AMD EPYC).", "rev-vdW-DF2 single point on a slab in our DFT code, with a search for lower electronic states, 2 runs (108 atoms): 27 to 418 s each on 16 vCPUs (AMD EPYC).", "r²SCAN+rVV10 single point on a slab in our DFT code, with a search for lower electronic states (108 atoms): 159 s on 16 vCPUs (AMD EPYC).", "optB88-vdW single point on a slab in our DFT code, with a search for lower electronic states (108 atoms): 43 s on 16 vCPUs (AMD EPYC).", "RPBE single point on a slab in our DFT code, with a search for lower electronic states (108 atoms): 38 s on 16 vCPUs (AMD EPYC).", "searches for saddles and their ends with a learned potential, and not DFT (124 atoms): 32 s on one shared H100.", "rev-vdW-DF2 single point on a slab in our DFT code, with a search for lower electronic states (124 atoms): 199 s on 32 vCPUs (AMD EPYC).", "r²SCAN+rVV10 single point on a slab in our DFT code, with a search for lower electronic states (124 atoms): 217 s on 32 vCPUs (AMD EPYC).", "optB88-vdW single point on a slab in our DFT code, with a search for lower electronic states (124 atoms): 168 s on 32 vCPUs (AMD EPYC).", "RPBE single point on a slab in our DFT code, with a search for lower electronic states (124 atoms): 232 s on 32 vCPUs (Intel Xeon).", "rev-vdW-DF2 force constants of an adsorbate by finite differences in our DFT code, 3 runs (124 atoms): 1,223 to 1,817 s each on 16 vCPUs (AMD EPYC)."]}